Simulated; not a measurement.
{"formula": "SmAlO3", "space_group": "Pnma", "property": "the elastic constants, and the bulk, shear and Young's moduli", "method": {"name": "small strains, starting from the crystal as relaxed in r²SCAN+rVV10", "program": "our DFT code", "run_in": "r²SCAN+rVV10", "as_run": ["Our DFT code strained the relaxed crystal, in r²SCAN+rVV10."], "in_general": "The cell is strained slightly along each independent direction, its atoms are relaxed, and the elastic constants are read from the stresses, in the ground state's own method and magnetic order. The moduli are Hill's means for a dense polycrystal at 0 K. They say how a perfect crystal gives at first, and nothing of when it yields or breaks. Our DFT code, VASP or ABINIT gives the forces and stresses, and our own scripts fit the constants to them. Outside our DFT code they also relax the atoms, and they correct VASP's stress for its cutoff.", "caveats": ["Our PAW files hold the 4f electrons of Sm in the core, as those of a trivalent ion, so its 4f moments and levels are left out unless a method treats that shell by name."]}, "notes": ["Our DFT code strained the relaxed crystal, in r²SCAN+rVV10."], "values": {"bulk_modulus_in_GPa": 204, "shear_modulus_in_GPa": 127, "Young's_modulus_in_GPa": 315}, "structure": {"cell": {"a": 5.27, "b": 7.448, "c": 5.275}, "sites": [["Sm", "4c", 0.0268, 0.25, 0.4932], ["Al", "4a", 0, 0, 0], ["O", "4c", 0.4908, 0.25, 0.5672], ["O", "8d", 0.2245, 0.5359, 0.7252]], "relaxed_in": "r²SCAN+rVV10", "starting_structure": "a measured one from the Crystallography Open Database"}, "notes_on_the_results": {"notes": ["Elastic constants in GPa (atoms relaxed under strains of about 1%, x along a and y in the plane of a and b): C₁₁ = 328, C₁₂ = 107, C₁₃ = 118, C₂₂ = 345, C₂₃ = 158, C₃₃ = 417, C₄₄ = 154, C₅₅ = 106, C₆₆ = 149.", "A polycrystal, by Hill's mean: bulk modulus 204 GPa, shear modulus 127 GPa, Young's modulus 315 GPa, Poisson's ratio 0.24."]}, "run_times": {"this_calculation": ["Our DFT code, r²SCAN+rVV10 relaxation in a fixed cell for the elastic constants, 7 runs (20 atoms, 96 k-points): from 8 s (1 step) to 91 s (5 steps) on 16 vCPUs (AMD EPYC), summing to 4.0 min."]}}